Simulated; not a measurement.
{"material": "Pm-3m ScAl₃(100) on Pnma PtSi(011)", "family": "joints between two conductors", "design": {"substrate": "PtSi", "film": "ScAl3", "fit": 1}, "method": "One abrupt interface between two stoichiometric slabs in vacuum, at 0 K, with the film strained to the substrate. Each crystal was relaxed beforehand in r²SCAN+rVV10 in VASP. The learned potential PET-MAD ranked its faces and endings, and with D3 chose the arrangement, and but for a ferromagnet set the film's thinning and inner displacements and each slab's far face, which DFT holds as they are. r²SCAN+rVV10 in our DFT code (PAW, 480 eV, dipole correction) relaxed up to 6 Å on each side of the interface, and the same atoms of each slab alone, for up to three pairs of endings. The values are those of the pair with the highest work of separation less what its two cuts cost in the potential.", "check_against_measurements": {"summary": "The works were compared with published values for 30 pairs. The 6 pairs of solid elements, whose values rest on estimated surface energies, were 0.27 J/m² off (root mean square), but the 24 of a metal on a carbide, nitride or boride, mostly measured as liquid drops and then raised by 28% (the median by which the solid metals' calculated surface energies exceed their liquids' measured surface tensions), were 1.3 J/m² too high on average, and their differences hardly beat predicting none (1.15 against 1.26 J/m²). The work functions of 41 faces, nearly all of elements, were 0.31 eV off, and 0.11 eV too low on average. Works between other compounds, and the distance, are unchecked. About a fifth of the library was added after this comparison: most of its magnets, ordered alloys and semimetals, every crystal of over 24 atoms, and those with Pr, Nd or a noble gas.", "properties": {"work of separation": {"bar": "missed, with an error in a change of 1.18 J/m², against a bar of 0.45 and 1.44 for predicting no change", "least_change_taken_as_resolved": "1.45 J/m²"}, "contact potential": {"bar": "missed, with an error in a change of 0.41 eV, against a bar of 0.30 and 0.82 for predicting no change", "least_change_taken_as_resolved": "0.45 eV"}}}, "known_limit": "Where a line on other endings gives only their values, their warnings weren't printed. Such an ending may have a field, charge in its bands, next to no gap or rearranged atoms, as about half of those in a test of junctions did.", "warnings": ["Nothing tests whether the two crystals would react, or whether this interface could be grown. Other faces, endings or oxygen contents can give very different values."], "substrate": {"formula": "PtSi", "space_group": "Pnma", "lattice_lengths_A": [5.611, 3.606, 5.932], "face": "(011)", "cells_in_the_ending": 1, "outer_planes_before_relaxing": "Si₂, Pt₂ at 0.9 Å, Pt₂ at 1.2 Å, Si₂ at 2.1 Å", "bare_work_function_eV": 5.03}, "film": {"formula": "ScAl3", "space_group": "Pm-3m", "lattice_lengths_A": [4.079, 4.079, 4.079], "face": "(100)", "cells_in_the_ending": 1, "outer_planes_before_relaxing": "ScAl, Al₂ at 2.0 Å", "bare_work_function_eV": 3.79}, "fit": "7 cells of ScAl₃(100) on 3 of PtSi(011), with [021] along [11-1], in 116.8 Å² and 180 atoms; the film is strained by +2.6% and −2.2% in the plane and +0.0% along its normal", "values": {"work_of_separation_J_per_m2": 2.44, "shortest_distance_across_A": 2.48, "contact_potential_eV": -1.24}, "standard_errors": {}, "definitions": {"work_of_separation_J_per_m2": "The energy to part the interface into two relaxed slabs, with the film still strained.", "shortest_distance_across_A": "The shortest distance between an atom of the substrate and one of the film.", "contact_potential_eV": "The film's work function less the substrate's, on the bare faces that join."}, "search": ["the learned potential PET-MAD, with D3's dispersion, relaxed 32 placings of 2 pairs of endings, and has a work of separation of 2.63 J/m² for this one", "PtSi ends, before relaxing and in one cell of its face, in Si₂, Pt₂ at 0.9 Å, Pt₂ at 1.2 Å, Si₂ at 2.1 Å", "ScAl₃ ends, before relaxing and in one cell of its face, in ScAl, Al₂ at 2.0 Å"], "other_endings": ["in the same DFT with ScAl₃ ending in Al₂, ScAl at 2.0 Å, which ranks 0.18 J/m² behind: contact potential −0.59 eV and work of separation 2.28 J/m²"], "bonding": "shortest distance across 2.48 Å (Al–Si, the film's atom first); contacts within 1.17 times their covalent radii and 0.7 Å of both atoms' shortest: Al–Si 4.3 per nm² at 2.48–2.66 Å, Al–Pt 3.4 per nm² at 2.55–2.84 Å, Sc–Si 9.4 per nm² at 2.55–3.06 Å, Sc–Pt 10.3 per nm² at 2.92–3.34 Å", "structure": {"cell_A": [[5.611, 6.942, 0.0], [-11.221, 6.942, 0.0], [0.0, 0.0, 36.0]], "symbols": "Si Si Pt Pt Pt Pt Si Si Si Si Pt Pt Pt Pt Si Si Si Si Pt Pt Pt Pt Si Si Si Si Pt Pt Pt Pt Si Si Si Si Pt Pt Pt Pt Si Si Si Si Pt Pt Pt Pt Si Si Si Si Pt Pt Pt Pt Si Si Si Si Pt Pt Pt Pt Si Si Si Si Pt Pt Pt Pt Si Si Si Si Pt Pt Pt Pt Si Si Si Si Pt Pt Pt Pt Si Si Si Si Pt Pt Pt Pt Si Si Al Al Sc Al Al Al Sc Al Al Al Sc Al Al Al Sc Al Al Al Sc Al Al Al Sc Al Al Al Sc Al Al Al Sc Al Al Al Sc Al Al Al Sc Al Al Al Sc Al Al Al Sc Al Al Al Sc Al Al Al Sc Al Al Al Sc Al Al Al Sc Al Al Al Sc Al Al Al Sc Al Al Al Sc Al Al Al Sc Al Al Al Sc Al", "substrate_atoms": 96, "positions_from_the_learned_potential_A": [[-0.97, 9.99, 6.51], [-7.45, 6.52, 6.52], [-2.81, 8.59, 7.33], [-5.61, 5.12, 7.33], [-2.77, 11.45, 7.56], [-5.66, 7.98, 7.56], [-4.6, 10.03, 8.29], [-9.44, 6.56, 8.29], [-6.64, 4.79, 9.44], [-1.77, 8.26, 9.44], [-2.81, 10.31, 10.31], [-5.61, 6.84, 10.31], [-8.44, 6.26, 10.57], [-5.59, 9.73, 10.58], [-4.62, 11.78, 11.45], [-3.8, 8.31, 11.45], [-6.65, 6.53, 12.51], [-1.79, 10.07, 12.53], [-2.82, 12.11, 13.47], [0.0, 8.62, 13.37], [-2.75, 8.05, 13.66], [-5.62, 11.47, 13.58], [-10.25, 6.62, 14.45], [-3.8, 10.07, 14.54], [-1.25, 8.24, 15.66], [-7.63, 4.89, 15.74], [-2.81, 6.86, 17.05], [-0.15, 10.31, 16.17], [-2.89, 9.72, 16.95], [-5.63, 13.29, 16.65], [-4.87, 8.16, 17.36], [-3.94, 11.81, 17.46], [-6.58, 9.99, 6.51], [3.78, 6.52, 6.52], [-8.42, 8.59, 7.33], [-5.61, 12.06, 7.33], [2.85, 4.51, 7.56], [-0.05, 1.03, 7.56], [1.01, 3.09, 8.29], [1.79, 6.56, 8.29], [-6.64, 11.73, 9.44], [-7.38, 8.26, 9.44], [-8.42, 10.31, 10.31], [-5.61, 13.78, 10.31], [2.78, 6.26, 10.57], [0.02, 2.78, 10.58], [0.99, 4.84, 11.45], [-9.41, 8.31, 11.45], [4.61, 6.58, 12.51], [-7.44, 10.03, 12.5], [2.82, 5.16, 13.34], [-5.61, 8.62, 13.24], [-8.43, 8.04, 13.66], [0.06, 4.58, 13.69], [0.98, 6.66, 14.56], [1.82, 3.16, 14.55], [-6.75, 8.24, 15.5], [3.89, 4.9, 15.54], [-8.23, 6.91, 17.1], [-5.57, 10.3, 16.25], [-8.24, 9.83, 16.73], [-0.02, 6.41, 16.85], [1.11, 1.48, 17.48], [2.12, 5.17, 17.44], [-0.97, 3.05, 6.51], [-1.84, 6.52, 6.52], [2.8, 8.59, 7.33], [-0.0, 5.12, 7.33], [-2.77, 4.51, 7.56], [-0.05, 7.98, 7.56], [-4.6, 3.09, 8.29], [-3.83, 6.56, 8.29], [-1.03, 4.79, 9.44], [-1.77, 1.32, 9.44], [-2.81, 3.37, 10.31], [-0.0, 6.84, 10.31], [-2.83, 6.26, 10.57], [0.02, 9.73, 10.58], [-4.62, 4.84, 11.45], [1.81, 8.31, 11.45], [-0.97, 6.56, 12.54], [-1.8, 3.11, 12.53], [-2.71, 5.17, 13.5], [-0.0, 1.72, 13.35], [2.79, 8.06, 13.61], [-5.57, 4.55, 13.57], [-4.54, 6.63, 14.3], [-3.76, 3.16, 14.65], [-0.83, 1.49, 15.63], [-1.71, 4.9, 15.78], [2.84, 7.04, 16.23], [0.25, 3.58, 16.59], [-2.47, 2.82, 16.88], [-5.63, 6.19, 16.3], [1.07, 8.58, 17.26], [-4.01, 4.72, 17.35], [0.81, 8.15, 29.48], [2.42, 5.66, 29.49], [2.81, 7.65, 27.38], [0.41, 6.16, 27.45], [0.81, 8.14, 25.36], [2.41, 5.67, 25.36], [2.81, 7.67, 23.34], [0.41, 6.17, 23.31], [0.81, 8.12, 21.25], [2.42, 5.68, 21.33], [2.81, 7.58, 19.15], [0.46, 6.1, 19.43], [-3.2, 9.14, 29.48], [-1.59, 6.66, 29.49], [-1.19, 8.64, 27.38], [-3.6, 7.15, 27.45], [-3.2, 9.14, 25.36], [-1.59, 6.66, 25.36], [-1.18, 8.65, 23.34], [-3.59, 7.15, 23.31], [-3.15, 9.13, 21.29], [-1.58, 6.68, 21.25], [-1.1, 8.54, 18.93], [-3.59, 7.22, 19.46], [-7.21, 10.13, 29.48], [-5.6, 7.65, 29.49], [-5.2, 9.63, 27.38], [-7.61, 8.15, 27.45], [-7.2, 10.13, 25.36], [-5.6, 7.65, 25.36], [-5.2, 9.62, 23.35], [-7.6, 8.14, 23.34], [-7.2, 10.13, 21.32], [-5.63, 7.66, 21.28], [-5.2, 9.77, 19.32], [-7.62, 8.19, 19.23], [0.01, 4.18, 29.48], [-9.61, 8.64, 29.49], [2.01, 3.68, 27.38], [-0.39, 2.2, 27.45], [0.01, 4.18, 25.36], [-9.61, 8.64, 25.36], [2.0, 3.68, 23.33], [-0.4, 2.19, 23.35], [-0.05, 4.16, 21.27], [-9.59, 8.61, 21.35], [1.97, 3.6, 19.43], [-0.51, 2.25, 19.27], [-4.0, 5.17, 29.48], [-2.39, 2.69, 29.49], [-2.0, 4.67, 27.38], [-4.4, 3.19, 27.45], [-4.0, 5.17, 25.36], [-2.4, 2.69, 25.36], [-2.0, 4.68, 23.33], [-4.39, 3.19, 23.31], [-3.99, 5.21, 21.26], [-2.44, 2.72, 21.23], [-1.95, 4.79, 19.07], [-4.33, 3.18, 19.36], [-8.01, 6.16, 29.48], [-0.79, 10.62, 29.49], [-6.0, 5.66, 27.38], [-2.8, 11.12, 27.45], [-8.01, 6.16, 25.36], [-0.79, 10.62, 25.36], [-5.99, 5.65, 23.32], [-2.79, 11.12, 23.33], [-7.96, 6.15, 21.3], [-0.73, 10.57, 21.21], [-6.01, 5.7, 19.14], [-2.72, 11.02, 19.46], [4.82, 7.16, 29.48], [-4.8, 11.61, 29.49], [-10.01, 6.66, 27.38], [-6.8, 12.11, 27.45], [4.82, 7.15, 25.36], [-4.8, 11.62, 25.36], [-10.02, 6.65, 23.33], [-6.82, 12.12, 23.35], [4.75, 7.18, 21.28], [-4.81, 11.61, 21.37], [-10.04, 6.63, 19.44], [-6.85, 12.13, 19.23]], "relaxed_positions_A": [[-0.97, 9.99, 6.51], [-7.45, 6.52, 6.52], [-2.81, 8.59, 7.33], [-5.61, 5.12, 7.33], [-2.77, 11.45, 7.56], [-5.66, 7.98, 7.56], [-4.6, 10.03, 8.29], [-9.44, 6.56, 8.29], [-6.64, 4.79, 9.44], [-1.77, 8.26, 9.44], [-2.81, 10.31, 10.31], [-5.61, 6.84, 10.31], [-8.44, 6.26, 10.57], [-5.59, 9.73, 10.58], [-4.62, 11.78, 11.45], [-3.8, 8.31, 11.45], [-6.66, 6.57, 12.51], [-1.79, 10.1, 12.53], [-2.82, 12.12, 13.51], [0.01, 8.65, 13.43], [-2.74, 8.09, 13.63], [-5.62, 11.5, 13.58], [-10.23, 6.64, 14.47], [-3.82, 10.06, 14.58], [-1.28, 8.28, 15.69], [-7.63, 4.89, 15.8], [-2.7, 6.88, 17.16], [-0.14, 10.35, 16.18], [-2.88, 9.76, 17.01], [-5.6, 13.34, 16.63], [-4.77, 8.15, 17.36], [-4.0, 11.81, 17.55], [-6.58, 9.99, 6.51], [3.78, 6.52, 6.52], [-8.42, 8.59, 7.33], [-5.61, 12.06, 7.33], [2.85, 4.51, 7.56], [-0.05, 1.03, 7.56], [1.01, 3.09, 8.29], [1.79, 6.56, 8.29], [-6.64, 11.73, 9.44], [-7.38, 8.26, 9.44], [-8.42, 10.31, 10.31], [-5.61, 13.78, 10.31], [2.78, 6.26, 10.57], [0.02, 2.78, 10.58], [0.99, 4.84, 11.45], [-9.41, 8.31, 11.45], [4.6, 6.61, 12.52], [-7.44, 10.05, 12.51], [2.83, 5.18, 13.39], [-5.61, 8.65, 13.3], [-8.43, 8.07, 13.66], [0.09, 4.6, 13.68], [1.01, 6.68, 14.57], [1.81, 3.17, 14.62], [-6.79, 8.27, 15.55], [3.89, 4.91, 15.59], [-8.29, 6.91, 17.14], [-5.58, 10.32, 16.28], [-8.28, 9.84, 16.8], [0.06, 6.44, 16.88], [1.05, 1.52, 17.55], [2.13, 5.16, 17.49], [-0.97, 3.05, 6.51], [-1.84, 6.52, 6.52], [2.8, 8.59, 7.33], [-0.0, 5.12, 7.33], [-2.77, 4.51, 7.56], [-0.05, 7.98, 7.56], [-4.6, 3.09, 8.29], [-3.83, 6.56, 8.29], [-1.03, 4.79, 9.44], [-1.77, 1.32, 9.44], [-2.81, 3.37, 10.31], [-0.0, 6.84, 10.31], [-2.83, 6.26, 10.57], [0.02, 9.73, 10.58], [-4.62, 4.84, 11.45], [1.81, 8.31, 11.45], [-0.96, 6.6, 12.54], [-1.78, 3.15, 12.53], [-2.69, 5.2, 13.52], [0.0, 1.74, 13.38], [2.8, 8.1, 13.62], [-5.59, 4.59, 13.56], [-4.53, 6.65, 14.32], [-3.8, 3.2, 14.59], [-0.87, 1.53, 15.64], [-1.69, 4.98, 15.8], [2.83, 7.06, 16.29], [0.19, 3.6, 16.58], [-2.58, 2.9, 16.73], [-5.66, 6.23, 16.32], [1.05, 8.63, 17.34], [-4.04, 4.79, 17.43], [0.8, 8.13, 29.61], [2.41, 5.64, 29.62], [2.8, 7.63, 27.51], [0.4, 6.14, 27.58], [0.8, 8.12, 25.49], [2.4, 5.65, 25.49], [2.8, 7.65, 23.45], [0.4, 6.16, 23.42], [0.8, 8.12, 21.36], [2.4, 5.67, 21.42], [2.81, 7.61, 19.21], [0.44, 6.11, 19.5], [-3.21, 9.12, 29.61], [-1.6, 6.64, 29.62], [-1.2, 8.62, 27.51], [-3.61, 7.13, 27.58], [-3.2, 9.12, 25.49], [-1.6, 6.64, 25.49], [-1.19, 8.63, 23.44], [-3.6, 7.13, 23.41], [-3.17, 9.1, 21.37], [-1.59, 6.65, 21.34], [-1.14, 8.58, 19.04], [-3.6, 7.16, 19.53], [-7.22, 10.11, 29.61], [-5.61, 7.63, 29.62], [-5.21, 9.61, 27.51], [-7.61, 8.13, 27.58], [-7.21, 10.11, 25.49], [-5.61, 7.63, 25.49], [-5.21, 9.6, 23.44], [-7.61, 8.12, 23.46], [-7.21, 10.11, 21.4], [-5.62, 7.63, 21.35], [-5.21, 9.72, 19.35], [-7.65, 8.17, 19.28], [-0.0, 4.16, 29.61], [-9.62, 8.62, 29.62], [2.0, 3.66, 27.51], [-0.4, 2.18, 27.58], [0.0, 4.16, 25.49], [-9.62, 8.62, 25.49], [1.99, 3.67, 23.44], [-0.4, 2.17, 23.46], [-0.04, 4.17, 21.38], [-9.6, 8.59, 21.44], [1.96, 3.61, 19.5], [-0.43, 2.16, 19.5], [-4.01, 5.15, 29.61], [-2.4, 2.67, 29.62], [-2.0, 4.65, 27.51], [-4.41, 3.17, 27.58], [-4.01, 5.15, 25.49], [-2.41, 2.67, 25.49], [-2.0, 4.65, 23.44], [-4.4, 3.17, 23.42], [-3.99, 5.17, 21.36], [-2.45, 2.7, 21.34], [-1.94, 4.69, 19.15], [-4.37, 3.19, 19.45], [-8.02, 6.14, 29.61], [-0.8, 10.6, 29.62], [-6.01, 5.65, 27.51], [-2.8, 11.1, 27.58], [-8.01, 6.14, 25.49], [-0.8, 10.6, 25.49], [-6.0, 5.63, 23.42], [-2.8, 11.09, 23.44], [-7.98, 6.14, 21.38], [-0.74, 10.56, 21.32], [-6.04, 5.67, 19.21], [-2.76, 11.03, 19.55], [4.81, 7.14, 29.61], [-4.81, 11.59, 29.62], [-10.02, 6.64, 27.51], [-6.81, 12.09, 27.58], [4.81, 7.13, 25.49], [-4.81, 11.6, 25.49], [-10.02, 6.63, 23.45], [-6.82, 12.09, 23.46], [4.76, 7.13, 21.4], [-4.82, 11.59, 21.44], [-10.06, 6.62, 19.5], [-6.86, 12.11, 19.36]], "largest_force_eV_per_A": 0.034}, "run_times": ["structure search with the learned potential PET-MAD and D3 (180 atoms): 376 s on 16 vCPUs (AMD EPYC).", "r²SCAN+rVV10 relaxation of a slab in our DFT code, 5 runs (84 to 180 atoms): 25 to 382 s each on 16 vCPUs (AMD EPYC, Intel Xeon).", "r²SCAN+rVV10 single point of a slab in our DFT code, 5 runs (84 to 180 atoms): 20 to 384 s each on 16 vCPUs (AMD EPYC)."]}